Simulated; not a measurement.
{"formula": "TiZnInGa", "space_group": "Pmmm", "property": "optical response and colour of a metal", "method": {"name": "r²SCAN", "program": "dft", "known_error": "In our tests on 21 metals, its reflectance near 633 nm missed the measured one by 4 percentage points in the median, but by 19 to 28 in copper, TiN and AuAl₂, and in an earlier test by 38 in VN."}, "notes": ["The spectrum is that of independent particles, without local fields or spin–orbit coupling. The free electrons' damping isn't calculated, but taken as 0.1 eV. The transitions between bands are smeared by 0.1 eV, and their lifetimes, which would smooth peaks and dips, are left out.", "A reflectance is a flat surface's at normal incidence, and the colour is that of its mirror reflection in daylight. They and ε are means over polarisations. The film is free-standing and has that mean ε, and the sunlight is AM1.5G. The sphere is far smaller than the wavelength, and a value for a range is a mean over photon energy.", "The lowest plasmon is taken as the first energy at which ε₁ rises through zero with an ε₂ under 2, or under 5 if that zero is sharp. The strongest peak of energy loss can lie far higher. Over 8 eV ε₁ often grazes zero, so the plasmon can be many eV wide, and another zero could have counted. Its energy hasn't been tested against measurement."], "values": {"unscreened_plasma_energy_of_free_electrons_eV": 4.9, "least_unscreened_plasma_energy_over_polarisations_eV": 4.64, "polarisation_of_plasmon_and_onset": "none, as they are those of the mean ε", "lowest_plasmon_eV": 13.98, "interband_onset_eV": null, "reflectance_percent": {"450 nm": 50, "550 nm": 55, "633 nm": 54, "650 nm": 54}, "permittivity_at_633_nm": {"ε1": 11, "ε2": 27}, "interband_ε2": {"0.5 eV": 13, "0.75 eV": 13, "1 eV": 14, "1.25 eV": 15, "1.5 eV": 19, "2 eV": 27, "3 eV": 16, "5 eV": 15}, "colour_CIELAB": {"L*": 79, "a*": -2, "b*": 4, "C*": 5}, "sunlight_absorbed_by_an_opaque_piece_percent": 47, "daylight_through_a_10_nm_film_percent": 17, "width_of_hyperbolic_range_eV": 0.0, "absorption_of_a_small_sphere_in_water_um2_per_um3": {"400 to 700 nm": 11, "700 to 1350 nm": 4.8}, "mean_interband_ε2_from_800_to_2500_nm": 15}, "structure": {"cell": {"a": 4.011, "b": 4.023, "c": 4.143}, "sites": [["Ti", "1a", 0, 0, 0], ["Zn", "1g", 0, 0.5, 0.5], ["In", "1d", 0.5, 0, 0.5], ["Ga", "1f", 0.5, 0.5, 0]], "relaxed_in": "r²SCAN", "starting_structure": "a calculated one from the Alexandria database"}, "ground_state": {"method": "r²SCAN", "program": "dft", "energy_above_hull_meV_per_atom": 86, "magnetic_order": "none"}, "notes_on_the_results": {"notes": ["The free electrons' plasma energy is 4.90 eV (5.0 along a, 5.0 along b and 4.6 along c). The mean ε₁ first rises through zero at 0.94 eV, but with an ε₂ of 17 that is too damped to count as a plasmon. The lowest zero that is sharp, or has little loss, is the plasmon at 13.98 eV.", "Up to 8 eV, the mean ε₂ of the transitions between bands has local peaks of 27 at 2.0 eV and 23 at 3.9 eV. It is already over 1 at 0.3 eV, the lowest energy that is looked at, so no onset is given. A clear window, in which it stays under 1 just above the plasmon, is looked for only where the plasmon lies under 5 eV.", "At 633 nm, depending on the polarisation, it reflects 53% along a, 54% along b and 56% along c, a contrast of 3 points.", "Between 0.5 and 5 eV, a small sphere of it in water absorbs with its most prominent peak at 0.92 eV, where its cross-section for each volume is 5.6 μm² per μm³ and ε is 1.7 + 13i for the polarisation that absorbs most. By 5 eV that cross-section has risen further, to 32. The sphere's plasmon needs ε₁ near −3.5 and a small ε₂.", "From 3.74 eV to 4.09 eV, ε₁ is negative for one polarisation and positive for another, and that is the widest of several such stretches. But to count as hyperbolic it has to be larger in size than ε₂ in both, and no such range is 0.05 eV wide. Within that stretch it comes nearest at 3.89 eV, where ε is 2.8 + 22i along a, 4.5 + 25i along b and −3.8 + 21i along c."]}, "run_times": {"this_property": ["r²SCAN single point with independent-particle optics (4 atoms, 896 k-points, 448-point k-mesh for the optics, 52 bands, k·p interpolation between the k-points): 36 s on 4 vCPUs (AMD EPYC)."]}}